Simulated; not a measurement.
{"series": "Conductors on both sides of 4 atomic planes of Mo2N(001)", "what_changes": "the conductor, and with it the match of the lattices", "about": "These values are gathered from the members' own records, and the series may have further members that aren't given here. A pair of members is compared in the methods that have both. The methods disagree on it if two put it in opposite orders, each by more than any stated margin, and it's otherwise too close to tell if one is within that margin. Signs are counted likewise. A percentage is null where the mean size is within the margin. Agreement between methods doesn't show that they're right.", "quantities": [{"quantity": "the specific resistance at 300 K, in fΩ m²", "methods_and_checks": [{"for": ["Cu(111)", "Al-terminated CuAl2(110)", "Al3Sc(111)", "C54 TiSi2(001)", "Ir(111)", "Mo(110)", "NiAl(110)", "Rh(111)", "Ru(0001)", "RuAl(110)", "W(110)"], "about": "Landauer transmission at zero bias between perfect leads, by plane-wave DFT, with every method on one structure. The value is 1/G − (1/G₁ + 1/G₂)/2, where G₁ and G₂ are the ballistic conductances of the two leads alone. This method missed its lab check. On sharp joins of 27 pairs of elemental metals, the main method differed from the resistances measured in cold, mostly sputtered multilayers by a factor of 1.8 on average, with 16 too high, and several off by over threefold. A magnet counted by a quarter of the sum of its two spins' resistances. Without the 4 pairs that mix most in those samples the mean factor was 1.6. Where two pairs' measurements differ by over 75%, it ordered them rightly 83% of the time. Through a layer of h-BN it was many orders of magnitude under the one measurement, whose transferred sheet may not have been in clean contact. We found no usable measurement for a conducting liner, a residue or a compound's join."}, {"for": ["Co(0001)"], "about": "Landauer transmission at zero bias between perfect leads, by plane-wave DFT, with every method on one structure. The value is 1/G − (1/G₁ + 1/G₂)/2, where G₁ and G₂ are the ballistic conductances of the two leads alone. In a magnet each spin's resistance is found alone, and the two are combined in parallel. This method missed its lab check. On sharp joins of 27 pairs of elemental metals, the main method differed from the resistances measured in cold, mostly sputtered multilayers by a factor of 1.8 on average, with 16 too high, and several off by over threefold. A magnet counted by a quarter of the sum of its two spins' resistances. Without the 4 pairs that mix most in those samples the mean factor was 1.6. Where two pairs' measurements differ by over 75%, it ordered them rightly 83% of the time. Through a layer of h-BN it was many orders of magnitude under the one measurement, whose transferred sheet may not have been in clean contact. We found no usable measurement for a conducting liner, a residue or a compound's join."}], "members": [{"member": "Cu(111)", "note": "10:3:10 cells of Cu:Mo2N:Cu, with their closest rows of metal atoms 14° apart and strains of up to 2.0%.", "r²SCAN": 2.49, "PBEsol": 2.43, "LAK": 2.53}, {"member": "Al-terminated CuAl2(110)", "note": "5:6:5 cells of CuAl2:Mo2N:CuAl2, with their closest rows of metal atoms 16° apart and strains of up to 3.2%. The given form has 15 atoms added to the lower CuAl2's perfect face and 18 atoms added to the upper CuAl2's perfect face. That takes diffusion, so a real interface needn't reach it. In r²SCAN, PBEsol and LAK: a crystal's potential in the slab strays from its bulk's by over 0.15 eV somewhere, so the slab may be too short. Other forms, in r²SCAN: 3.13 (0.01 J/m² higher).", "r²SCAN": 3.53, "PBEsol": 3.35, "LAK": 3.63}, {"member": "Al3Sc(111)", "note": "3:5:3 cells of Al3Sc:Mo2N:Al3Sc, with their closest rows of metal atoms 0° apart and strains of up to 2.6%.", "r²SCAN": 4.67, "PBEsol": 4.64, "LAK": 4.67}, {"member": "C54 TiSi2(001)", "note": "7:8:7 cells of TiSi2:Mo2N:TiSi2, with their closest rows of metal or Si atoms 14° apart and strains of up to 2.0%.", "r²SCAN": 4.21, "PBEsol": 4.09, "LAK": 4.26}, {"member": "Co(0001)"}, {"member": "Ir(111)", "note": "17:6:17 cells of Ir:Mo2N:Ir, with their closest rows of metal atoms 4° apart and strains of up to 2.1%. The Mo2N is partly rebuilt, with its atoms 0.4 Å from its crystal's sites on average, and up to 3.0 Å. Other forms, in r²SCAN: 3.06 (0.01 J/m² higher).", "r²SCAN": 2.86, "PBEsol": 2.67, "LAK": 3.04}, {"member": "Mo(110)", "note": "8:3:8 cells of Mo:Mo2N:Mo, with their closest rows of metal atoms 8° apart and strains of up to 3.2%. The Mo2N is partly rebuilt, with its atoms 0.4 Å from its crystal's sites on average, and up to 3.1 Å.", "r²SCAN": 2.38, "PBEsol": 2.15, "LAK": 2.62}, {"member": "NiAl(110)", "note": "3:2:3 cells of NiAl:Mo2N:NiAl, with their closest rows of metal atoms 11° apart and strains of up to 3.2%. Other forms, in r²SCAN: 3.61 (0.04 J/m² higher).", "r²SCAN": 3.28, "PBEsol": 3.04, "LAK": 3.49}, {"member": "Rh(111)", "note": "15:5:15 cells of Rh:Mo2N:Rh, with their closest rows of metal atoms 4° apart and strains of up to 2.5%. Other forms, in r²SCAN: 2.09 (0.03 J/m² higher).", "r²SCAN": 2.36, "PBEsol": 2.2, "LAK": 2.49}, {"member": "Ru(0001)", "note": "17:6:17 cells of Ru:Mo2N:Ru, with their closest rows of metal atoms 4° apart and strains of up to 2.3%. Other forms, in r²SCAN: 1.93 (0.03 J/m² higher).", "r²SCAN": 2.08, "PBEsol": 1.99, "LAK": 2.18}, {"member": "RuAl(110)", "note": "7:5:7 cells of RuAl:Mo2N:RuAl, with their closest rows of metal atoms 9° apart and strains of up to 1.2%. Other forms, in r²SCAN: 4.13 (0.03 J/m² higher).", "r²SCAN": 3.74, "PBEsol": 3.43, "LAK": 4.04}, {"member": "W(110)", "note": "8:3:8 cells of W:Mo2N:W, with their closest rows of metal atoms 8° apart and strains of up to 2.7%. The Mo2N is partly rebuilt, with its atoms 0.5 Å from its crystal's sites on average, and up to 2.8 Å.", "r²SCAN": 2.59, "PBEsol": 2.31, "LAK": 2.98, "PBEsol+SOC": 2.89}]}, {"quantity": "the work of adhesion (the least, where several interfaces were parted), in J/m²", "methods_and_checks": ["Plane-wave DFT, at 0 K, with the other methods as single points. Works of adhesion missed our lab check, on 12 similar pairs, nearly all with Cu. Clean cells at 0 K differed from the measurements, most of which were made hot, by 99% of their size on average (10 too high)."], "members": [{"member": "Cu(111)", "note": "10:3:10 cells of Cu:Mo2N:Cu, with their closest rows of metal atoms 14° apart and strains of up to 2.0%.", "r²SCAN": 2.37, "PBEsol": 2.6, "RPBE": 1.74}, {"member": "Al-terminated CuAl2(110)", "note": "5:6:5 cells of CuAl2:Mo2N:CuAl2, with their closest rows of metal atoms 16° apart and strains of up to 3.2%. The given form has 15 atoms added to the lower CuAl2's perfect face and 18 atoms added to the upper CuAl2's perfect face. That takes diffusion, so a real interface needn't reach it. ", "r²SCAN": 2.41, "PBEsol": 2.6, "RPBE": 1.88}, {"member": "Al3Sc(111)", "note": "3:5:3 cells of Al3Sc:Mo2N:Al3Sc, with their closest rows of metal atoms 0° apart and strains of up to 2.6%.", "r²SCAN": 2.46, "PBEsol": 2.71, "RPBE": 2.02}, {"member": "C54 TiSi2(001)", "note": "7:8:7 cells of TiSi2:Mo2N:TiSi2, with their closest rows of metal or Si atoms 14° apart and strains of up to 2.0%.", "r²SCAN": 3.08, "PBEsol": 3.34, "RPBE": 2.52}, {"member": "Co(0001)"}, {"member": "Ir(111)", "note": "17:6:17 cells of Ir:Mo2N:Ir, with their closest rows of metal atoms 4° apart and strains of up to 2.1%. The Mo2N is partly rebuilt, with its atoms 0.4 Å from its crystal's sites on average, and up to 3.0 Å.", "r²SCAN": 4.13, "PBEsol": 4.35, "RPBE": 3.33}, {"member": "Mo(110)", "note": "8:3:8 cells of Mo:Mo2N:Mo, with their closest rows of metal atoms 8° apart and strains of up to 3.2%. The Mo2N is partly rebuilt, with its atoms 0.4 Å from its crystal's sites on average, and up to 3.1 Å.", "r²SCAN": 4.19, "PBEsol": 4.37, "RPBE": 3.46}, {"member": "NiAl(110)", "note": "3:2:3 cells of NiAl:Mo2N:NiAl, with their closest rows of metal atoms 11° apart and strains of up to 3.2%.", "r²SCAN": 2.32, "PBEsol": 2.58, "RPBE": 1.86}, {"member": "Rh(111)", "note": "15:5:15 cells of Rh:Mo2N:Rh, with their closest rows of metal atoms 4° apart and strains of up to 2.5%.", "r²SCAN": 3.5, "PBEsol": 3.72, "RPBE": 2.77}, {"member": "Ru(0001)", "note": "17:6:17 cells of Ru:Mo2N:Ru, with their closest rows of metal atoms 4° apart and strains of up to 2.3%.", "r²SCAN": 3.49, "PBEsol": 3.73, "RPBE": 2.78}, {"member": "RuAl(110)", "note": "7:5:7 cells of RuAl:Mo2N:RuAl, with their closest rows of metal atoms 9° apart and strains of up to 1.2%.", "r²SCAN": 3.26, "PBEsol": 3.43, "RPBE": 2.58}, {"member": "W(110)", "note": "8:3:8 cells of W:Mo2N:W, with their closest rows of metal atoms 8° apart and strains of up to 2.7%. The Mo2N is partly rebuilt, with its atoms 0.5 Å from its crystal's sites on average, and up to 2.8 Å.", "r²SCAN": 4.58, "PBEsol": 4.73, "RPBE": 3.85}]}]}